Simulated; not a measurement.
{"material": "amorphous SiO₂/largely crystalline HfO₂ with an oxide layer of Cs, at 3.6×10¹⁴ cations/cm²", "family": "thinner and thicker dipole layers between amorphous silica and largely crystalline hafnia", "design": {"dopant": "Cs", "codopant": null, "share": 50, "cations": 4}, "added_cations_1e14_per_cm2": {"Cs": 3.63}, "method": "Learned potentials made this structure. NEP89 quenched the two films, and PET-MAD relaxed them, and then, with every mass set to 25 u, melted the middle of the stack at 5000 K, held it at 3200 K for 4.5 ps, cooled it to 1400 K in 9 ps and then to 100 K, and relaxed it. r²SCAN at 500 eV (PAW, Γ point, dipole correction) then relaxed it for up to 12 steps, towards 0.12 eV/Å. Atoms tagged 0 stayed where the potentials put them, and those tagged 2 moved as one body. The undoped stacks' and crystalline oxides' values were calculated beforehand in the DFT code, with the same PAW files. A threshold shift is the vacuum step of a blank, which is the same stack with a layer of HfO₂, less this stack's. The blank's layer has as many cations as this one. What HSE06 adds to the blank is taken from a blank with eight. No cell was tested for whether bonds still join the silica to the hafnia.", "check_against_measurements": "At this dose the method failed its check. With La, Al and Y, mean shifts from the blank were 0.165 V off, where predicting no shift gives 0.166, though the three came out in the measured order. From the stack with no layer, which wasn't the check's zero, they were 0.05 V off. The measured values were interpolated or scaled from other doses, and the other elements and quantities are unchecked at this one. No measured shift was compared for Cs.", "limits": "There is no silicon channel, gate metal or fixed charge, and the layer was put at the interface by hand. The potentials have no explicit long-range electrostatics. PET-MAD's energies favour large dipoles more than r²SCAN's do, so it probably exaggerates differences between layers. The slab's free faces can set its gap. The melt's height is fixed by an assumed volume for each oxide, which the added thickness mostly repeats.", "note": "This is one small glass. Its step scatters from glass to glass by 0.6 to 1.2 V, depending on the layer, so only the mean of many is a prediction. A state's shares are as the DFT code divides it among the atoms, and another division would give other shares.", "zero_of_the_shifts": "The blank only adds HfO₂ to HfO₂, which should shift nothing, yet its vacuum step lies 0.21 ± 0.05 V from that of the stack with no layer, for an unknown cause. So the zero of these shifts is unsure by about that much, and those from the blank were mostly more negative than the measured ones.", "threshold_shift_of_all_cells_V": {"mean": -1.535, "standard_error": 0.116, "cells": 126, "mean_from_the_stack_with_no_layer": -1.317}, "r2SCAN": {"vacuum_step_hafnia_less_silica_eV": -0.523, "slab_gap_eV": 4.266, "highest_filled_state_shares": {"O": 0.95, "Si": 0.01, "Hf": 0.04, "Cs": 0.0}, "lowest_empty_state_shares": {"O": 0.6, "Si": 0.23, "Hf": 0.12, "Cs": 0.05}, "threshold_shift_V": -1.793, "largest_force_left_eV_per_angstrom": 0.412, "dopants": {"Cs": {"effective_coordination_number": 6.42, "oxygen_bond_angstrom": 3.128, "share_of_its_oxygens_on_Si": 0.71, "share_of_its_oxygens_on_Hf": 0.46}}, "Si_O_Si_bridges": 44, "oxygens_on_one_Si": 7, "O_O_bonds": 0}, "structure_from_the_learned_potentials": {"cell_angstrom": [10.5, 10.5, 29.0], "elements": "O O Si O Si O O O O O Si Si O O O O O O O Si O O Si O O O O O Si O O O O Si O Si O Si O O Si O O O Si O O O Si O Si Si Si Si Si O O O O O O O O O Si Si Si Si O Si O Si Hf O O O Hf Hf O O O O O O Hf Hf O O O O O O O O O O O O O O O Hf Hf O O Hf Hf O O Hf Hf O O O Hf O O Hf Hf Hf O Hf O O O O O Hf O O Hf Hf O Hf O O O O Hf Hf O O Hf Hf O Cs Cs Cs O Cs", "tags": "000100110111100000111011001101010000010101100100101111111100111110000000112212212121222121111221222222112111122221221122112121122211211112121112111111", "positions_angstrom": [[3.497, 2.172, 6.58], [4.709, 10.22, 8.907], [0.591, 2.062, 8.942], [7.486, 2.606, 9.653], [2.102, 1.363, 6.59], [1.678, 7.81, 5.482], [0.96, 1.988, 10.552], [2.986, 3.331, 11.803], [9.574, 1.588, 8.598], [8.488, 0.545, 10.892], [6.894, 4.047, 10.085], [9.298, 5.366, 11.838], [5.521, 3.844, 10.974], [1.025, 2.388, 5.924], [9.637, 4.157, 6.673], [4.038, 8.484, 6.134], [7.383, 0.137, 8.549], [5.687, 0.768, 6.74], [4.601, 7.549, 11.162], [4.075, 4.444, 11.388], [10.154, 6.094, 10.609], [10.448, 8.305, 9.215], [4.702, 0.986, 9.927], [7.926, 4.825, 11.042], [1.365, 6.654, 7.862], [8.922, 6.267, 8.293], [8.018, 7.637, 10.371], [2.281, 7.752, 10.144], [2.509, 8.99, 6.24], [7.224, 9.175, 12.211], [2.26, 10.498, 5.715], [3.332, 0.995, 10.754], [4.19, 7.248, 8.51], [8.236, 1.189, 9.417], [9.948, 6.637, 5.947], [6.011, 10.142, 7.881], [7.526, 5.428, 6.253], [3.689, 6.958, 9.989], [5.747, 3.474, 6.654], [7.957, 1.44, 15.812], [4.978, 2.168, 7.194], [8.805, 6.781, 12.658], [10.025, 4.351, 12.74], [4.911, 2.234, 8.837], [9.001, 5.64, 6.801], [6.352, 6.878, 12.778], [5.216, 6.1, 6.615], [1.629, 1.094, 8.138], [2.178, 0.572, 14.595], [0.963, 3.523, 8.302], [4.738, 6.96, 12.682], [9.369, 7.086, 9.595], [8.073, 0.422, 14.619], [2.254, 1.898, 11.57], [7.576, 7.606, 11.976], [3.51, 5.362, 10.18], [4.223, 5.391, 12.712], [1.961, 1.282, 13.05], [6.573, 4.87, 8.707], [2.074, 9.091, 7.792], [7.35, 1.014, 13.279], [5.878, 0.766, 11.056], [1.566, 9.583, 14.613], [8.722, 9.537, 14.614], [7.194, 0.233, 11.84], [6.244, 4.941, 7.1], [4.938, 7.596, 7.142], [1.471, 7.997, 8.788], [6.199, 8.6, 7.414], [1.042, 6.544, 6.263], [1.518, 5.007, 5.98], [0.704, 3.779, 6.699], [3.247, 8.591, 15.446], [3.715, 0.22, 15.027], [6.388, 6.569, 21.703], [9.888, 4.046, 21.513], [6.413, 3.937, 19.265], [8.138, 5.454, 21.995], [8.133, 9.333, 23.449], [8.112, 0.206, 19.842], [6.388, 4.045, 21.511], [8.085, 5.135, 19.896], [2.887, 6.568, 21.704], [1.404, 1.511, 15.702], [4.637, 5.455, 21.995], [1.136, 0.206, 21.981], [8.141, 6.894, 23.515], [4.707, 7.654, 16.448], [9.887, 1.326, 21.695], [2.892, 10.261, 17.735], [0.917, 2.837, 18.877], [3.121, 2.338, 17.768], [4.639, 2.561, 19.754], [4.635, 9.334, 23.453], [4.637, 6.893, 23.518], [8.441, 2.878, 18.806], [6.384, 9.297, 21.499], [4.636, 4.08, 23.464], [9.888, 6.572, 21.693], [4.635, 1.638, 23.51], [9.888, 9.3, 21.497], [6.388, 8.044, 23.086], [4.679, 6.361, 17.963], [4.575, 10.227, 19.825], [2.887, 9.295, 21.499], [9.848, 9.499, 19.352], [9.872, 4.267, 19.29], [10.231, 5.392, 17.694], [5.738, 7.469, 19.15], [1.136, 5.454, 21.994], [9.888, 8.042, 23.08], [1.138, 4.08, 23.466], [1.137, 1.638, 23.512], [2.941, 5.057, 17.731], [2.887, 8.043, 23.086], [2.886, 1.321, 21.694], [1.898, 7.313, 16.239], [4.653, 1.151, 18.332], [9.887, 2.788, 23.093], [6.387, 2.787, 23.091], [6.333, 10.352, 17.828], [1.356, 1.237, 17.714], [8.136, 4.08, 23.467], [3.892, 7.792, 13.727], [2.885, 4.044, 21.51], [8.377, 8.342, 18.799], [4.617, 5.081, 19.822], [4.635, 0.205, 21.979], [1.132, 6.893, 23.515], [6.387, 1.321, 21.697], [7.942, 1.201, 17.881], [2.925, 3.793, 19.326], [8.137, 1.638, 23.513], [2.701, 9.165, 19.423], [6.129, 5.008, 17.631], [1.234, 5.235, 19.868], [1.203, 0.101, 19.818], [1.136, 9.333, 23.452], [1.411, 6.476, 17.97], [8.137, 0.208, 21.98], [3.109, 7.351, 18.907], [9.904, 0.388, 17.812], [6.619, 9.1, 19.392], [2.887, 2.787, 23.089], [0.798, 8.207, 18.909], [1.366, 4.462, 14.737], [8.125, 6.992, 16.107], [0.301, 9.097, 12.248], [6.212, 2.352, 17.823], [5.43, 3.3, 15.128]]}, "structure_after_r2SCAN": {"cell_angstrom": [10.5, 10.5, 29.0], "elements": "O O Si O Si O O O O O Si Si O O O O O O O Si O O Si O O O O O Si O O O O Si O Si O Si O O Si O O O Si O O O Si O Si Si Si Si Si O O O O O O O O O Si Si Si Si O Si O Si Hf O O O Hf Hf O O O O O O Hf Hf O O O O O O O O O O O O O O O Hf Hf O O Hf Hf O O Hf Hf O O O Hf O O Hf Hf Hf O Hf O O O O O Hf O O Hf Hf O Hf O O O O Hf Hf O O Hf Hf O Cs Cs Cs O Cs", "tags": "000100110111100000111011001101010000010101100100101111111100111110000000112212212121222121111221222222112111122221221122112121122211211112121112111111", "positions_angstrom": [[3.497, 2.172, 6.58], [4.709, 10.22, 8.907], [0.591, 2.062, 8.942], [7.501, 2.617, 9.667], [2.102, 1.363, 6.59], [1.678, 7.81, 5.482], [0.946, 2.056, 10.53], [3.007, 3.38, 11.761], [9.574, 1.588, 8.598], [8.493, 0.52, 10.868], [6.911, 4.06, 10.088], [9.3, 5.416, 11.849], [5.547, 3.878, 10.988], [1.025, 2.388, 5.924], [9.637, 4.157, 6.673], [4.038, 8.484, 6.134], [7.383, 0.137, 8.549], [5.687, 0.768, 6.74], [4.704, 7.557, 11.053], [4.099, 4.489, 11.378], [10.162, 6.086, 10.601], [10.448, 8.305, 9.215], [4.709, 0.99, 9.922], [7.938, 4.848, 11.05], [1.365, 6.654, 7.862], [8.922, 6.267, 8.293], [8.036, 7.673, 10.354], [2.295, 7.745, 10.137], [2.509, 8.99, 6.24], [7.178, 9.213, 12.222], [2.26, 10.498, 5.715], [3.318, 1.036, 10.694], [4.19, 7.248, 8.51], [8.236, 1.189, 9.417], [9.948, 6.637, 5.947], [6.011, 10.142, 7.881], [7.526, 5.428, 6.253], [3.703, 6.96, 9.973], [5.747, 3.474, 6.654], [8.741, 1.781, 15.449], [4.978, 2.168, 7.194], [8.849, 6.864, 12.634], [9.944, 4.434, 12.849], [4.911, 2.234, 8.837], [9.001, 5.64, 6.801], [6.41, 6.879, 12.724], [5.216, 6.1, 6.615], [1.629, 1.094, 8.138], [2.491, 0.852, 14.432], [0.963, 3.523, 8.302], [4.807, 7.046, 12.6], [9.378, 7.094, 9.594], [8.517, 0.676, 14.357], [2.261, 1.96, 11.5], [7.612, 7.676, 11.956], [3.52, 5.369, 10.153], [4.236, 5.492, 12.664], [1.907, 1.32, 12.922], [6.573, 4.87, 8.707], [2.074, 9.091, 7.792], [7.452, 1.13, 13.209], [5.879, 0.794, 11.051], [1.831, 9.94, 14.859], [9.14, 9.788, 14.247], [7.2, 0.268, 11.834], [6.244, 4.941, 7.1], [4.938, 7.596, 7.142], [1.471, 7.997, 8.788], [6.199, 8.6, 7.414], [1.042, 6.544, 6.263], [1.518, 5.007, 5.98], [0.704, 3.779, 6.699], [3.732, 8.992, 15.264], [4.072, 0.46, 14.45], [7.166, 7.028, 21.343], [10.666, 4.506, 21.153], [7.192, 4.402, 18.891], [8.916, 5.913, 21.635], [8.912, 9.792, 23.089], [8.877, 0.666, 19.478], [7.166, 4.504, 21.151], [8.848, 5.579, 19.535], [3.666, 7.028, 21.344], [2.039, 2.007, 15.497], [5.415, 5.914, 21.635], [1.914, 0.666, 21.621], [8.919, 7.353, 23.155], [5.311, 8.044, 16.039], [10.665, 1.785, 21.335], [3.664, 10.624, 17.333], [1.673, 3.261, 18.595], [3.862, 2.729, 17.504], [5.461, 3.026, 19.4], [5.413, 9.793, 23.093], [5.416, 7.353, 23.158], [9.214, 3.322, 18.429], [7.163, 9.756, 21.139], [5.414, 4.539, 23.104], [10.666, 7.031, 21.333], [5.413, 2.098, 23.15], [10.666, 9.759, 21.137], [7.166, 8.503, 22.726], [5.4, 6.782, 17.58], [5.355, 10.691, 19.461], [3.666, 9.754, 21.139], [10.612, 9.921, 19.015], [10.629, 4.671, 18.975], [10.962, 5.784, 17.378], [6.476, 7.958, 18.697], [1.914, 5.914, 21.634], [10.666, 8.501, 22.72], [1.916, 4.54, 23.106], [1.915, 2.097, 23.152], [3.683, 5.471, 17.401], [3.666, 8.502, 22.726], [3.665, 1.78, 21.334], [2.444, 7.612, 15.939], [5.457, 1.627, 17.98], [10.666, 3.247, 22.733], [7.165, 3.246, 22.731], [7.123, 10.79, 17.458], [2.1, 1.648, 17.476], [8.914, 4.539, 23.107], [3.976, 8.014, 13.516], [3.664, 4.504, 21.15], [9.137, 8.768, 18.51], [5.394, 5.541, 19.451], [5.414, 0.664, 21.619], [1.911, 7.352, 23.155], [7.165, 1.781, 21.337], [8.726, 1.633, 17.534], [3.701, 4.23, 18.993], [8.915, 2.097, 23.154], [3.497, 9.594, 19.062], [6.896, 5.472, 17.257], [2.002, 5.661, 19.533], [1.997, 0.544, 19.446], [1.914, 9.792, 23.092], [2.127, 6.876, 17.713], [8.915, 0.667, 21.62], [3.863, 7.774, 18.563], [10.657, 0.8, 17.487], [7.372, 9.551, 19.044], [3.665, 3.246, 22.729], [1.57, 8.638, 18.616], [1.726, 4.795, 14.573], [8.885, 7.396, 15.947], [0.754, 8.824, 12.551], [7.002, 2.808, 17.437], [6.87, 4.078, 14.554]]}, "run_times": ["melt and quench of 2 cells with the learned potential PET-MAD, 64 runs (150 atoms): 2,106 to 4,467 s each on 4 vCPUs (AMD EPYC, Intel Xeon).", "r²SCAN relaxation, 127 runs (150 atoms): 109 to 1,030 s each on 16 vCPUs (AMD EPYC, Intel Xeon).", "HSE06 single point, 4 runs (150 atoms): 405 to 669 s each on 16 vCPUs (AMD EPYC, Intel Xeon)."]}